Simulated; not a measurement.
{"formula": "Cu2PdF8", "space_group": "C2/m", "property": "altermagnetism and spin splitting", "method": {"name": "r²SCAN+U+rVV10 (U = 3 eV on Cu)", "program": "dft", "known_error": "Its classing of a given order agreed with a second analysis for all 137 antiferromagnets in our tests, so it is as sure as the calculated order and structure."}, "notes": ["The remaining notes are on the crystal's structure and ground state.", "In our tests on five chlorides and bromides, the gap in r²SCAN with a U was up to 1.5 eV too narrow. We have tested no fluoride, whose gap may be several eV too narrow.", "r²SCAN+U+rVV10 can choose the wrong magnetic order, or give one to a crystal that really has none.", "Where Cu is beyond divalent, the gap and the moments can be false: r²SCAN with a U gave both to LaCuO₃, whose films are paramagnetic metals (Wang et al., arXiv:2504.07369, 2025)."], "structure": {"cell": {"a": 7.915, "b": 7.081, "c": 4.833, "beta": 102.77}, "sites": [["Cu", "4i", 0.3234, 0, 0.526], ["Pd", "2a", 0, 0, 0], ["F", "4i", 0.1856, 0, 0.8037], ["F", "4i", 0.4475, 0, 0.2426], ["F", "8j", 0.1306, 0.1744, 0.2703]], "relaxed_in": "r²SCAN+U+rVV10 (U = 3 eV on Cu)", "starting_structure": "a calculated one from the Alexandria database"}, "values": {"is_altermagnet": false, "largest_spin_moment_within_a_sphere_μB": 0.77}, "ground_state": {"method": "r²SCAN+U+rVV10", "program": "dft", "energy_above_hull_meV_per_atom": 89, "magnetic_order": "antiferromagnetic"}, "notes_on_the_results": {"notes": ["In the calculated order, spins are parallel out to 3.72 Å, and opposed in all of the Cu–Cu pairs at 4.81 Å and in all at 4.83 Å. The real crystal's pattern can be another.", "It isn't an altermagnet, since a translation takes one spin's atoms to the other's, which makes the two spins' bands the same at every k-point. None of the orders that were searched is one.", "The remaining notes are on the crystal's structure and ground state.", "Another structure of this formula, one built by analogy with a form of PdAu₂F₈, in space group P2_1/c, lies 53 meV per atom below the crystal."]}}